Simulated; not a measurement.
{"material": "amorphous SiO₂/largely crystalline HfO₂ with an oxide layer of 50% Ce and 50% Ge", "family": "dipole layers between amorphous silica and largely crystalline hafnia", "design": {"dopant": "Ge", "codopant": "Ce", "share": 50}, "added_cations_1e14_per_cm2": {"Ce": 3.63, "Ge": 3.63}, "method": "Learned potentials made this structure. NEP89 quenched the two films, and PET-MAD relaxed them, and then, with every mass set to 25 u, melted the middle of the stack at 5000 K, held it at 3200 K for 4.5 ps, cooled it to 1400 K in 9 ps and then to 100 K, and relaxed it. r²SCAN at 500 eV (PAW, Γ point, dipole correction) then relaxed it for up to 12 steps, towards 0.12 eV/Å. Atoms tagged 0 stayed where the potentials put them, and those tagged 2 moved as one body. The undoped stacks' and crystalline oxides' values were calculated beforehand in the DFT code, with the same PAW files. A threshold shift is the vacuum step of a blank, which is the same stack with a layer of HfO₂, less this stack's.", "check_against_measurements": "This method missed its check: for six elements, differences between mean shifts were 0.32 V off, where 0.25 was allowed and predicting no change gives 0.44. That supports a large change's direction, and not its size. The other quantities are unchecked. No measured shift was compared for Ce. No measured shift was compared for Ge.", "limits": "There is no silicon channel, gate metal or fixed charge, and the layer was put at the interface by hand. The potentials have no explicit long-range electrostatics. PET-MAD's energies favour large dipoles more than r²SCAN's do, so it probably exaggerates differences between layers. The slab's free faces can set its gap. The melt's height is fixed by an assumed volume for each oxide, which the added thickness mostly repeats.", "note": "This is one small glass. Its step scatters from glass to glass by 0.6 to 1.2 V, depending on the layer, so only the mean of many is a prediction. A state's shares are as the DFT code divides it among the atoms, and another division would give other shares.", "zero_of_the_shifts": "The blank only adds HfO₂ to HfO₂, which should shift nothing, yet its vacuum step lies 0.26 ± 0.05 V from that of the stack with no layer, for an unknown cause. So the zero of these shifts is unsure by about that much, and those from the blank were mostly more negative than the measured ones.", "threshold_shift_of_all_cells_V": {"mean": -0.392, "standard_error": 0.061, "cells": 122, "mean_from_the_stack_with_no_layer": -0.126}, "r2SCAN": {"vacuum_step_hafnia_less_silica_eV": -1.41, "slab_gap_eV": 1.287, "highest_filled_state_shares": {"Si": 0.0, "O": 0.96, "Hf": 0.02, "Ce": 0.0, "Ge": 0.01}, "lowest_empty_state_shares": {"Si": 0.0, "O": 0.03, "Hf": 0.0, "Ce": 0.97, "Ge": 0.0}, "threshold_shift_V": -0.07, "largest_force_left_eV_per_angstrom": 0.406, "dopants": {"Ce": {"effective_coordination_number": 4.74, "oxygen_bond_angstrom": 2.207, "share_of_its_oxygens_on_Si": 0.24, "share_of_its_oxygens_on_Hf": 0.53}, "Ge": {"effective_coordination_number": 4.2, "oxygen_bond_angstrom": 1.776, "share_of_its_oxygens_on_Si": 0.18, "share_of_its_oxygens_on_Hf": 0.65}}, "Si_O_Si_bridges": 44, "oxygens_on_one_Si": 8, "O_O_bonds": 0}, "structure_from_the_learned_potentials": {"cell_angstrom": [10.5, 10.5, 29.0], "elements": "Si O Si O O O O O O Si O O Si O O O Si O O O Si O O O Si O O O O O Si O Si Si Si Si Si Si O O O O O Si Si O O O Si O O Si O Si Si O O Si O Si O O O O Si O O O O O Si O O Hf O O O O O O O O Hf Hf O Hf O O Hf O O O O O O O O O Hf Hf Hf Hf Hf Hf Hf O Hf O O O O O Hf Hf Hf Hf O O O Hf O O O Hf O O O Hf O O O O O Hf Hf O O O O Hf O Hf O O Ce Ge O O Ge Ce O O O O Ge O O O Ce Ce O O Ge O O O O O", "tags": "001010011000010001111111000001010000111000110110110101100110010001101110211221221112112121212112221212111221111211212211222211222212122112121221111111111111111111111111", "positions_angstrom": [[4.132, 8.754, 5.748], [2.688, 8.373, 5.046], [10.126, 0.363, 12.546], [7.721, 10.191, 6.109], [8.194, 7.82, 12.528], [3.812, 10.216, 6.356], [1.936, 1.716, 5.866], [4.562, 7.656, 11.996], [4.472, 5.717, 13.95], [5.612, 3.394, 6.46], [0.353, 2.418, 7.956], [10.269, 0.332, 6.462], [8.254, 7.881, 8.283], [9.315, 2.929, 10.088], [8.756, 3.938, 7.718], [3.432, 5.638, 8.166], [9.342, 2.672, 8.55], [0.458, 4.367, 11.536], [2.237, 6.343, 11.902], [6.391, 3.471, 10.8], [2.609, 0.038, 12.138], [2.306, 8.954, 12.125], [8.496, 4.328, 12.125], [1.335, 6.011, 9.522], [0.407, 1.832, 6.418], [3.043, 1.366, 8.136], [9.001, 9.326, 8.266], [4.945, 4.82, 6.037], [0.233, 7.231, 5.368], [9.633, 9.718, 11.422], [9.237, 6.753, 5.806], [3.18, 7.855, 9.87], [8.638, 3.799, 6.092], [2.546, 6.866, 8.791], [3.883, 5.871, 6.611], [1.753, 7.31, 5.894], [0.902, 5.884, 11.079], [6.899, 4.34, 12.09], [3.856, 3.049, 10.006], [9.83, 2.774, 5.591], [2.514, 5.866, 5.716], [5.71, 3.415, 8.064], [1.197, 0.725, 12.416], [5.323, 6.669, 13.001], [7.04, 8.724, 5.89], [6.029, 7.652, 14.1], [3.014, 0.46, 10.62], [8.46, 1.379, 8.072], [5.456, 2.938, 9.59], [9.553, 1.924, 12.382], [4.424, 7.41, 6.636], [9.116, 8.137, 11.253], [5.634, 8.903, 5.086], [3.054, 7.687, 11.496], [9.67, 3.355, 11.592], [9.16, 6.843, 7.429], [8.917, 5.226, 5.378], [3.701, 1.445, 9.594], [8.242, 7.683, 9.904], [3.354, 1.25, 6.567], [6.888, 8.104, 7.412], [10.307, 7.045, 11.337], [7.098, 3.296, 5.795], [4.581, 2.198, 6.056], [8.854, 0.055, 7.222], [5.363, 1.28, 9.561], [6.439, 3.64, 13.529], [1.863, 7.658, 7.513], [8.261, 8.442, 15.442], [3.755, 0.444, 13.195], [6.883, 4.177, 15.102], [8.114, 7.74, 5.143], [9.186, 1.523, 23.9], [6.916, 1.565, 18.699], [8.043, 4.996, 20.313], [6.377, 1.52, 23.95], [9.187, 5.025, 23.897], [0.618, 3.264, 18.235], [1.447, 3.272, 22.138], [3.942, 8.521, 23.901], [5.416, 8.584, 19.856], [3.1, 3.302, 18.277], [1.614, 8.462, 18.728], [10.481, 10.27, 23.526], [2.888, 8.501, 20.37], [4.31, 3.331, 19.851], [3.937, 1.528, 23.896], [8.321, 5.396, 17.997], [7.814, 1.522, 22.427], [5.412, 1.587, 20.124], [3.978, 6.771, 21.941], [2.405, 1.036, 16.515], [9.193, 8.523, 23.9], [5.989, 6.565, 18.358], [2.335, 5.646, 16.37], [3.934, 5.025, 23.901], [6.376, 5.021, 23.951], [3.972, 3.278, 21.941], [9.048, 6.387, 16.283], [5.231, 6.772, 23.526], [6.778, 8.681, 18.273], [2.566, 5.023, 22.425], [9.692, 3.247, 19.829], [9.405, 6.758, 19.6], [4.351, 6.837, 19.89], [6.697, 3.272, 22.137], [10.484, 6.772, 23.522], [2.849, 5.041, 20.215], [9.85, 10.255, 14.014], [8.094, 1.473, 20.311], [0.475, 6.722, 18.136], [9.223, 3.271, 21.943], [1.73, 5.02, 18.441], [1.743, 1.55, 18.433], [7.814, 5.022, 22.426], [4.332, 10.33, 19.891], [9.226, 10.27, 21.942], [1.127, 5.022, 23.948], [0.432, 10.236, 18.301], [9.478, 10.224, 19.807], [1.127, 1.521, 23.954], [6.383, 8.523, 23.952], [6.7, 10.271, 22.134], [5.226, 3.272, 23.524], [5.364, 8.437, 16.735], [8.592, 2.752, 18.157], [6.702, 6.773, 22.14], [5.234, 10.27, 23.525], [1.45, 10.272, 22.138], [3.977, 10.269, 21.944], [0.158, 1.492, 20.005], [9.227, 6.773, 21.94], [5.394, 5.076, 20.213], [2.569, 8.523, 22.427], [2.563, 1.522, 22.427], [2.87, 1.519, 20.205], [10.024, 4.577, 16.145], [1.453, 6.774, 22.132], [0.088, 7.14, 15.164], [10.477, 3.271, 23.527], [0.136, 5.055, 19.93], [7.818, 8.522, 22.428], [1.134, 8.52, 23.95], [8.036, 8.516, 20.196], [3.732, 10.026, 16.231], [9.331, 3.056, 16.546], [6.301, 5.808, 12.03], [8.185, 10.394, 18.16], [6.816, 5.053, 18.96], [9.945, 9.929, 16.146], [7.046, 10.217, 13.393], [3.01, 10.081, 18.425], [3.103, 6.908, 18.356], [7.803, 2.922, 15.58], [7.494, 8.61, 13.899], [8.655, 7.81, 17.812], [10.094, 1.518, 16.249], [7.645, 5.606, 15.065], [4.682, 6.368, 16.017], [5.722, 1.269, 13.652], [1.523, 8.739, 16.64], [3.222, 7.869, 15.076], [1.718, 7.174, 15.732], [5.657, 0.025, 18.208], [6.089, 3.459, 18.54], [0.083, 8.434, 20.059], [5.579, 4.39, 16.01], [5.356, 0.925, 15.504]]}, "structure_after_r2SCAN": {"cell_angstrom": [10.5, 10.5, 29.0], "elements": "Si O Si O O O O O O Si O O Si O O O Si O O O Si O O O Si O O O O O Si O Si Si Si Si Si Si O O O O O Si Si O O O Si O O Si O Si Si O O Si O Si O O O O Si O O O O O Si O O Hf O O O O O O O O Hf Hf O Hf O O Hf O O O O O O O O O Hf Hf Hf Hf Hf Hf Hf O Hf O O O O O Hf Hf Hf Hf O O O Hf O O O Hf O O O Hf O O O O O Hf Hf O O O O Hf O Hf O O Ce Ge O O Ge Ce O O O O Ge O O O Ce Ce O O Ge O O O O O", "tags": "001010011000010001111111000001010000111000110110110101100110010001101110211221221112112121212112221212111221111211212211222211222212122112121221111111111111111111111111", "positions_angstrom": [[4.132, 8.754, 5.748], [2.688, 8.373, 5.046], [10.217, 0.247, 12.408], [7.721, 10.191, 6.109], [8.107, 7.98, 12.478], [3.812, 10.216, 6.356], [1.936, 1.716, 5.866], [4.608, 7.392, 11.922], [4.56, 5.613, 13.969], [5.612, 3.394, 6.46], [0.353, 2.418, 7.956], [10.269, 0.332, 6.462], [8.254, 7.881, 8.283], [9.265, 2.942, 10.085], [8.756, 3.938, 7.718], [3.432, 5.638, 8.166], [9.342, 2.672, 8.55], [0.442, 4.31, 11.514], [2.21, 6.268, 11.896], [6.432, 3.524, 10.731], [2.703, -0.052, 12.081], [2.452, 8.859, 12.187], [8.497, 4.108, 12.276], [1.306, 6.043, 9.521], [0.407, 1.832, 6.418], [3.043, 1.366, 8.136], [9.001, 9.326, 8.266], [4.945, 4.82, 6.037], [0.233, 7.231, 5.368], [9.721, 9.643, 11.268], [9.237, 6.753, 5.806], [3.191, 7.829, 9.882], [8.638, 3.799, 6.092], [2.546, 6.866, 8.791], [3.883, 5.871, 6.611], [1.753, 7.31, 5.894], [0.868, 5.835, 11.07], [6.913, 4.22, 12.114], [3.898, 2.975, 10.041], [9.83, 2.774, 5.591], [2.514, 5.866, 5.716], [5.71, 3.415, 8.064], [1.282, 0.626, 12.305], [5.416, 6.607, 13.054], [7.04, 8.724, 5.89], [5.969, 7.747, 14.064], [3.147, 0.331, 10.573], [8.46, 1.379, 8.072], [5.489, 2.912, 9.579], [9.642, 1.789, 12.293], [4.424, 7.41, 6.636], [9.107, 8.096, 11.226], [5.634, 8.903, 5.086], [3.094, 7.565, 11.495], [9.688, 3.261, 11.597], [9.16, 6.843, 7.429], [8.917, 5.226, 5.378], [3.768, 1.386, 9.57], [8.245, 7.636, 9.888], [3.354, 1.25, 6.567], [6.888, 8.104, 7.412], [10.232, 6.942, 11.411], [7.098, 3.296, 5.795], [4.581, 2.198, 6.056], [8.854, 0.055, 7.222], [5.427, 1.256, 9.487], [6.286, 3.451, 13.44], [1.863, 7.658, 7.513], [8.274, 8.282, 15.466], [3.785, 0.403, 13.176], [6.517, 3.942, 15.048], [8.114, 7.74, 5.143], [8.676, 1.0, 23.944], [6.381, 1.029, 18.761], [7.532, 4.471, 20.335], [5.867, 0.997, 23.994], [8.677, 4.502, 23.941], [0.066, 2.746, 18.255], [0.937, 2.748, 22.182], [3.432, 7.998, 23.945], [4.884, 8.021, 19.936], [2.555, 2.751, 18.31], [1.11, 7.948, 18.76], [9.971, 9.746, 23.57], [2.363, 8.013, 20.397], [3.794, 2.805, 19.893], [3.427, 1.004, 23.94], [7.83, 4.816, 17.982], [7.304, 0.999, 22.471], [4.89, 1.07, 20.176], [3.468, 6.247, 21.985], [1.7, 0.347, 16.472], [8.683, 8.0, 23.944], [5.448, 6.006, 18.385], [1.958, 5.126, 16.379], [3.424, 4.502, 23.945], [5.866, 4.498, 23.995], [3.462, 2.755, 21.985], [8.732, 6.019, 16.38], [4.721, 6.248, 23.571], [6.279, 8.161, 18.41], [2.056, 4.5, 22.469], [9.15, 2.735, 19.878], [8.872, 6.233, 19.652], [3.83, 6.272, 19.945], [6.187, 2.749, 22.181], [9.974, 6.249, 23.566], [2.333, 4.5, 20.237], [9.935, 10.058, 13.836], [7.597, 1.012, 20.359], [-0.09, 6.211, 18.082], [8.713, 2.747, 21.987], [1.204, 4.497, 18.465], [1.204, 1.023, 18.512], [7.304, 4.499, 22.47], [3.803, 9.793, 19.95], [8.716, 9.747, 21.987], [0.617, 4.499, 23.992], [-0.069, 9.713, 18.325], [8.968, 9.703, 19.844], [0.617, 0.998, 23.998], [5.873, 8.0, 23.996], [6.19, 9.748, 22.179], [4.716, 2.749, 23.568], [4.897, 7.907, 16.778], [8.058, 2.211, 18.193], [6.192, 6.25, 22.184], [4.724, 9.747, 23.569], [0.94, 9.749, 22.182], [3.467, 9.745, 21.988], [-0.343, 0.98, 20.019], [8.717, 6.25, 21.984], [4.894, 4.532, 20.256], [2.059, 8.0, 22.471], [2.053, 0.999, 22.471], [2.349, 0.987, 20.25], [9.611, 4.181, 16.212], [0.943, 6.25, 22.177], [-0.252, 6.585, 15.08], [9.967, 2.747, 23.571], [-0.372, 4.553, 19.936], [7.308, 7.999, 22.472], [0.624, 7.997, 23.994], [7.516, 7.971, 20.266], [3.36, 9.471, 16.323], [8.838, 2.713, 16.661], [6.494, 5.744, 12.203], [7.611, 9.86, 18.331], [6.32, 4.509, 18.955], [10.03, 9.716, 15.958], [7.04, 10.297, 13.767], [2.506, 9.604, 18.437], [2.544, 6.367, 18.434], [7.382, 2.654, 15.568], [7.481, 8.616, 13.958], [8.064, 7.25, 17.904], [9.556, 1.193, 16.224], [7.183, 5.382, 15.229], [4.244, 5.843, 16.061], [5.547, 1.17, 14.134], [1.18, 8.155, 16.678], [2.84, 7.358, 15.066], [1.338, 6.636, 15.693], [5.122, -0.538, 18.317], [5.544, 2.935, 18.533], [-0.436, 7.895, 20.062], [5.099, 3.82, 15.784], [4.876, 0.504, 15.846]]}, "run_times": ["melt and quench of 2 cells with the learned potential PET-MAD, 64 runs (168 atoms): 2,917 to 5,629 s each on 4 vCPUs (AMD EPYC, Intel Xeon).", "r²SCAN relaxation, 128 runs (168 atoms): 474 to 12,619 s each on 16 vCPUs (AMD EPYC, Intel Xeon).", "HSE06 single point, 4 runs (168 atoms): 518 to 1,249 s each on 16 vCPUs (AMD EPYC, Intel Xeon)."]}